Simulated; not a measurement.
{"formula": "PdPtSb6", "space_group": "C2/m", "property": "orbital make-up of the electronic states", "method": {"name": "r²SCAN+rVV10, with Löwdin's projections of the states", "program": "our DFT code", "known_error": "In our tests on 61 crystals, our DFT code and VASP agreed within 0.05 eV on a centre and 1 point on a share nine times in ten, but another choice of orbitals often changes a share by 10 to 60% of itself, and typically moves a centre by 0.1 eV, or by 0.3 for an early metal's d and 0.7 for a metal's p."}, "notes": ["Our DFT code projects the states on free atoms' orbitals, made orthogonal by Löwdin's method, and our own script averages over energy, so counts and shares are approximate.", "A shell's centre is the mean energy of the middle 80% of its filled states, over all its element's atoms, and its marks are the means around their 10% and 90% points. Its count includes its share of the bonds, so a formally empty shell has one too.", "Energies are from the Fermi level, and states are counted down to −12 eV, or −17 for Sb 5s and Sb 5p. A shell may have gaps between its marks, so its centre is a mean and needn't be a level. Weight in a distant band can pull a mark far out, and the centre too.", "Densities of states are of both spins, and are converged to about 5%, except beside narrow peaks and in dips. Those at the Fermi level are averaged over about 0.1 eV, so beside a steep edge they take in its tail.", "The rest of the states lies in shells that aren't named, such as most elements' outer s, or in no orbital, as between the atoms. Most metals' empty p shells aren't projected on, so their neighbours' counts and shares take in part of that weight.", "These states are calculated without spin–orbit coupling, which would split Pt 5d and Sb 5p."], "structure": {"cell": {"a": 13.335, "b": 9.452, "c": 9.462, "beta": 134.7}, "sites": [["Pd", "4e", 0.25, 0.25, 0], ["Pt", "4f", 0.25, 0.25, 0.5], ["Sb", "4i", 0.1538, 0, 0.8099], ["Sb", "4i", 0.157, 0, 0.5063], ["Sb", "8j", 0.0004, 0.3463, 0.6561], ["Sb", "8j", 0.1533, 0.156, 0.154]], "relaxed_in": "r²SCAN+rVV10", "starting_structure": "a calculated one from the Alexandria database"}, "values": {"filled_shells": {"Pd 4d": {"electrons_per_atom": 9.2, "centre_eV": -4.21, "lower_mark_eV": -5.7, "upper_mark_eV": -2.7}, "Pt 5d": {"electrons_per_atom": 9.0, "centre_eV": -4.5, "lower_mark_eV": -6.2, "upper_mark_eV": -2.8}, "Sb 5s": {"electrons_per_atom": 1.7, "centre_eV": -9.8, "lower_mark_eV": -12.2, "upper_mark_eV": -4.1}, "Sb 5p": {"electrons_per_atom": 3.2, "centre_eV": -3.77, "lower_mark_eV": -7.7, "upper_mark_eV": -1.4}}, "states_at_the_fermi_level_per_eV_per_atom": 0.59, "mean_states_per_eV_per_atom_in_ranges_from_the_fermi_level": {"−1.5 to 0 eV": 0.24, "−0.3 to 0 eV": 0.4, "0 to 0.3 eV": 0.62, "0 to 1.5 eV": 0.5}, "shares_at_the_fermi_level_percent": {"Sb 5p": 58, "Sb 5s": 16, "Pd 4d": 11, "Pt 5d": 10, "the rest": 5}, "states_at_the_fermi_level_per_eV_per_atom_of_its_element": {"Pd 4d": 0.5, "Pt 5d": 0.45, "Sb 5s": 0.13, "Sb 5p": 0.46}}, "ground_state": {"method": "r²SCAN+rVV10", "program": "our DFT code", "energy_above_hull_meV_per_atom": 68, "magnetic_order": "none"}, "notes_on_the_results": {"notes": ["Within 1.5 eV of the Fermi level the density of states, per eV and atom and averaged over about 0.1 eV, is highest (0.63) at +0.10 eV. Within 1.5 eV of the Fermi level it is lowest (0.014) at −0.90 eV."]}, "run_times": {"this_property": ["Our DFT code, r²SCAN+rVV10 single point with density of states (16 atoms, 6×6×6 k-mesh, 10×10×10 k-mesh for the density of states): 83 s on 16 vCPUs (AMD EPYC)."]}}